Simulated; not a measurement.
{"material": "amorphous Be₀.₈Ti₀.₂O₁.₂ on monolayer MoS₂", "family": "amorphous insulators on monolayer channels", "design": {"channel": "MoS2", "host": "Be", "guest": "Ti", "share": 0.2, "nitrogen": 0}, "what": "one periodic stack of amorphous Be₀.₈Ti₀.₂O₁.₂ and monolayer MoS₂, with two interfaces", "formula": "Be56Mo12Ti14H8O88S24", "method": "A stack is periodic, with one perfect trigonal prismatic sheet of 12 formula units between the two faces of a film of the insulator. The film was melted and quenched alone by the learned potential PET-MAD, with every mass set to 25 u, and four hydrogens on each face, which extra anions balance (two H₂O in an oxide). Restraints kept it within 21 Å, the anions apart, and each hydrogen on an anion near its face. That potential, with D3's dispersion, laid the sheet on the film and set the stack's height. Then r²SCAN+rVV10 relaxed its atoms for up to about eight steps at Γ, and r²SCAN at one other k-point lined up the sheet and the film's middle by the potentials at their atoms. The insulator's edges are medians over 6 cells of the glass alone, which PET-MAD quenched and r²SCAN relaxed. They are from PBE0 with 1/ε∞ of exact exchange, in one snapshot of PET-MAD's zero-point and 300 K vibrations. The sheet is cut from the 2H crystal, as r²SCAN+rVV10 relaxes that. Its edges are the free sheet's in HSE06, each moved as spin–orbit coupling moves r²SCAN's. The code is our DFT code, but for the crystal, the spin–orbit shifts and the glass's ε∞, which are VASP's.", "check_against_measurements": {"summary": "This method failed its check, against 20 barriers for holes by photoemission on MoS₂ and WS₂ of one or more layers. A change of insulator was 1.31 eV off (root mean square), where 0.5 was allowed and predicting no change gives 1.28. The values were 1.0 eV off, and the worst, one each of TiO₂ and ZnO, 2.5 eV. Three changes of channel on silica were 0.95 eV off, against 0.57. Six conduction edges by internal photoemission were from 0.4 eV too low to 1.4 eV too high. These figures are from before hydrogen was tethered to the anions in the melt. The channel's gap, which the barrier for electrons subtracts, is unchecked, as are the density, the permittivity and the bonds.", "properties": {}}, "caveats": ["The barriers rest on the dipoles of the film's faces, which the potential and the assumed amount of hydrogen set, and the standard errors leave that out. The potential feels no long-range field, and nothing keeps a film unpolarised. So a stack's barriers are for the film's middle, between faces whose own can differ by 2 eV. An insulator that is grown on a sheet may meet it quite differently, and its screening of the sheet's gap isn't included.", "A stack has a gap if r²SCAN gives it over 0.3 eV at its one k-point. The others are averaged in, and the mean is unsound if they are the majority.", "By our own rule, a cell is partly crystallised if its cations' strongest Bragg peak is over half a perfect crystal's. Glassy ones have 0.15 to 0.4 of it, and some lie between.", "The hybrid's gaps of these glasses can miss those of real films by about 2 eV either way. Silica's is 9.9 eV against a measured 8.9 (Afanas'ev and Stesmans, 2000).", "The quick quench leaves defects in some films, such as molecules of water, or silicon with under four anions."], "this_stack": {"electron_barrier_ev": 1.809, "hole_barrier_ev": 2.227, "r2scan_gap_at_one_k_point_ev": 2.102}, "mean_of_all_stacks": {"electron_barrier_ev": 1.985, "hole_barrier_ev": 2.051, "percent_with_a_gap": 100.0}, "partly_crystallised": false, "strongest_bragg_peak_of_the_cations": 0.152, "closest_pair_across_without_hydrogen": {"atoms": "S–O", "angstrom": 2.83}, "hydrogens_on_no_anion": 0, "oxygens_with_two_or_more_hydrogens": 2, "quench_ps": 15.3, "structure_from_learned_potential": {"lattice_angstrom": [[11.0, 0.0, 0.0], [-5.5, 9.526, 0.0], [0.0, 0.0, 24.564]], "sites_fractional": [["Mo", 0.181, 0.6859, 0.0684], ["S", 0.8439, 0.3502, 0.007], ["S", 0.8467, 0.3514, 0.133], ["Mo", 0.3465, 0.0182, 0.0693], ["S", 0.012, 0.6839, 0.0059], ["S", 0.0146, 0.6858, 0.1324], ["Mo", 0.1797, 0.1847, 0.0687], ["S", 0.8464, 0.8513, 0.0057], ["S", 0.8467, 0.8518, 0.1326], ["Mo", 0.3485, 0.5194, 0.0683], ["S", 0.0125, 0.1847, 0.0056], ["S", 0.0123, 0.184, 0.1319], ["Mo", 0.5138, 0.8516, 0.069], ["S", 0.1811, 0.5186, 0.0054], ["S", 0.1835, 0.5212, 0.1306], ["Mo", 0.513, 0.3512, 0.0696], ["S", 0.1798, 0.0176, 0.0057], ["S", 0.1791, 0.0187, 0.132], ["Mo", 0.6801, 0.6855, 0.0692], ["S", 0.3476, 0.3514, 0.0055], ["S", 0.3459, 0.3523, 0.1322], ["Mo", 0.8456, 0.017, 0.069], ["S", 0.5148, 0.6861, 0.0054], ["S", 0.5136, 0.6855, 0.1324], ["Mo", 0.6787, 0.1838, 0.07], ["S", 0.3477, 0.8529, 0.0056], ["S", 0.3472, 0.8517, 0.1323], ["Mo", 0.846, 0.5178, 0.0698], ["S", 0.5134, 0.1849, 0.0065], ["S", 0.5121, 0.1844, 0.1331], ["Mo", 0.0126, 0.8514, 0.0691], ["S", 0.6796, 0.5177, 0.0065], ["S", 0.6795, 0.519, 0.1329], ["Mo", 0.0134, 0.3519, 0.069], ["S", 0.68, 0.0189, 0.0059], ["S", 0.6798, 0.0171, 0.1327], ["O", 0.746, 0.2539, 0.5483], ["Be", 0.3641, 0.269, 0.5445], ["O", 0.2609, 0.1382, 0.7051], ["O", 0.1927, 0.9071, 0.6224], ["O", 0.7152, 0.8908, 0.7842], ["O", 0.4202, 0.4889, 0.6452], ["O", 0.3097, 0.5963, 0.4823], ["O", 0.1444, 0.3082, 0.454], ["O", 0.9582, 0.7181, 0.2694], ["Be", 0.2635, 0.4694, 0.6531], ["O", 0.2837, 0.2011, 0.6009], ["O", 0.4396, 0.6318, 0.3826], ["O", 0.5702, 0.7373, 0.5155], ["Be", 0.564, 0.8674, 0.788], ["O", 0.8724, 0.1983, 0.4813], ["Be", 0.7906, 0.6756, 0.5651], ["Be", 0.2715, 0.0908, 0.3901], ["Ti", 0.811, 0.1642, 0.3429], ["Be", 0.8592, 0.9313, 0.6241], ["Be", 0.5468, 0.3367, 0.301], ["Be", 0.0474, 0.9515, 0.7596], ["Ti", 0.0348, 0.7963, 0.401], ["Be", 0.9567, 0.7389, 0.5082], ["Be", 0.715, 0.7845, 0.4842], ["Ti", 0.475, 0.5903, 0.315], ["Be", 0.5223, 0.0398, 0.4196], ["Be", 0.9751, 0.1988, 0.4412], ["Be", 0.3305, 0.7498, 0.2768], ["Be", 0.7602, 0.1355, 0.6804], ["O", 0.5193, 0.2968, 0.5323], ["O", 0.4399, 0.875, 0.445], ["Ti", 0.2248, 0.2807, 0.3161], ["O", 0.353, 0.2622, 0.405], ["O", 0.376, 0.1781, 0.8012], ["Be", 0.7641, 0.2566, 0.4786], ["Be", 0.0466, 0.907, 0.5979], ["O", 0.8796, 0.3524, 0.3553], ["O", 0.3939, 0.0486, 0.3813], ["O", 0.5996, 0.1543, 0.4642], ["O", 0.1362, 0.2884, 0.6672], ["Be", 0.9683, 0.1066, 0.2585], ["O", 0.81, 0.4143, 0.4554], ["Be", 0.1177, 0.7684, 0.2817], ["O", 0.158, 0.4117, 0.3312], ["Be", 0.9887, 0.2885, 0.6778], ["O", 0.4137, 0.0354, 0.7123], ["Be", 0.2534, 0.2523, 0.4481], ["O", 0.8515, 0.3581, 0.7996], ["O", 0.1597, 0.8106, 0.3506], ["O", 0.0149, 0.6895, 0.459], ["O", 0.6296, 0.0908, 0.3631], ["Be", 0.0446, 0.433, 0.3647], ["Be", 0.1459, 0.1774, 0.7081], ["O", 0.8547, 0.5888, 0.3689], ["O", 0.8775, 0.7772, 0.6154], ["O", 0.8716, 0.2109, 0.632], ["O", 0.2199, 0.9318, 0.2525], ["Ti", 0.8537, 0.7015, 0.6863], ["Be", 0.5331, 0.1602, 0.3455], ["Be", 0.969, 0.5488, 0.6725], ["O", 0.081, 0.5005, 0.4192], ["O", 0.7791, 0.9707, 0.5726], ["Ti", 0.6761, 0.4547, 0.5062], ["O", 0.1767, 0.6663, 0.7651], ["O", 0.6931, 0.838, 0.4294], ["Ti", 0.8684, 0.1651, 0.56], ["O", 0.2351, 0.1724, 0.5017], ["Be", 0.8455, 0.312, 0.7383], ["O", 0.9168, 0.861, 0.3682], ["O", 0.0842, 0.8769, 0.5364], ["O", 0.0533, 0.0963, 0.757], ["O", 0.3403, 0.0017, 0.5199], ["O", 0.0247, 0.0258, 0.6243], ["Be", 0.1152, 0.5108, 0.7461], ["Be", 0.3058, 0.6953, 0.726], ["O", 0.8791, 0.1824, 0.7281], ["O", 0.2876, 0.77, 0.553], ["O", 0.6077, 0.3303, 0.3652], ["O", 0.6698, 0.6463, 0.719], ["O", 0.1687, 0.922, 0.7714], ["Be", 0.3516, 0.7291, 0.6109], ["Be", 0.516, 0.3548, 0.4081], ["Be", 0.9838, 0.5571, 0.5651], ["O", 0.3667, 0.6277, 0.2692], ["O", 0.5471, 0.9659, 0.542], ["O", 0.4221, 0.3966, 0.3048], ["O", 0.1658, 0.0998, 0.3419], ["O", 0.3812, 0.4112, 0.7683], ["O", 0.4524, 0.8113, 0.7471], ["O", 0.3085, 0.776, 0.6671], ["O", 0.1705, 0.6616, 0.2745], ["Be", 0.9915, 0.5283, 0.4639], ["O", 0.4004, 0.9003, 0.298], ["Be", 0.757, 0.8276, 0.7352], ["O", 0.503, 0.1409, 0.6194], ["O", 0.6872, 0.4623, 0.2724], ["O", 0.6277, 0.5601, 0.5661], ["Be", 0.7847, 0.4238, 0.3874], ["O", 0.5945, 0.9561, 0.8434], ["Be", 0.5578, 0.1201, 0.678], ["Be", 0.0148, 0.9757, 0.323], ["O", 0.9039, 0.0957, 0.3902], ["Be", 0.1547, 0.7552, 0.6506], ["O", 0.7052, 0.2477, 0.7001], ["Be", 0.3224, 0.9054, 0.3504], ["Ti", 0.967, 0.3281, 0.8368], ["O", 0.9033, 0.8284, 0.7437], ["O", 0.0755, 0.414, 0.2326], ["Be", 0.3971, 0.8901, 0.5107], ["Be", 0.2174, 0.6017, 0.5389], ["O", 0.8921, 0.1306, 0.8326], ["Be", 0.6093, 0.8704, 0.5591], ["O", 0.864, 0.5848, 0.5456], ["Be", 0.3074, 0.0589, 0.7502], ["O", 0.2659, 0.5352, 0.7138], ["Ti", 0.3264, 0.0954, 0.6439], ["O", 0.0021, 0.4103, 0.903], ["O", 0.2748, 0.5613, 0.5966], ["O", 0.9877, 0.4307, 0.7041], ["Be", 0.1231, 0.1853, 0.612], ["O", 0.809, 0.5163, 0.6741], ["O", 0.8247, 0.7589, 0.5066], ["Be", 0.2652, 0.4449, 0.7642], ["Ti", 0.4628, 0.5675, 0.5727], ["O", 0.0617, 0.2327, 0.561], ["O", 0.4814, 0.1749, 0.2856], ["Ti", 0.5542, 0.1372, 0.5409], ["O", 0.7598, 0.8885, 0.6755], ["O", 0.861, 0.1552, 0.2751], ["Ti", 0.4761, 0.7306, 0.4458], ["Be", 0.1861, 0.5292, 0.2766], ["Be", 0.4401, 0.9066, 0.7016], ["Be", 0.2247, 0.8759, 0.5586], ["O", 0.6036, 0.0005, 0.6732], ["Be", 0.6231, 0.8762, 0.655], ["O", 0.1579, 0.971, 0.4327], ["O", 0.136, 0.2295, 0.2539], ["Be", 0.9317, 0.1172, 0.7701], ["Be", 0.128, 0.7708, 0.7539], ["Ti", 0.5019, 0.4812, 0.7099], ["Be", 0.8272, 0.9226, 0.3959], ["O", 0.5963, 0.478, 0.449], ["Be", 0.1821, 0.4749, 0.4521], ["O", 0.0359, 0.7173, 0.7003], ["Be", 0.2019, 0.0098, 0.4956], ["Be", 0.6852, 0.3725, 0.6861], ["O", 0.541, 0.3497, 0.6972], ["Ti", 0.8082, 0.6478, 0.3079], ["Be", 0.3792, 0.0205, 0.2698], ["O", 0.346, 0.4072, 0.536], ["O", 0.125, 0.4045, 0.7933], ["O", 0.951, 0.9686, 0.2698], ["O", 0.656, 0.6868, 0.3041], ["O", 0.5204, 0.7723, 0.6111], ["Be", 0.1821, 0.2875, 0.5199], ["O", 0.0566, 0.5167, 0.5215], ["Be", 0.7493, 0.999, 0.8297], ["O", 0.054, 0.6132, 0.6191], ["H", 0.1621, 0.9708, 0.2416], ["H", 0.98, 0.3637, 0.2467], ["H", 0.1022, 0.3383, 0.2336], ["H", 0.7026, 0.4563, 0.2341], ["H", 0.3815, 0.269, 0.7901], ["H", 0.5524, 0.0052, 0.8592], ["H", 0.318, 0.1464, 0.8332], ["H", 0.9922, 0.4898, 0.9124]]}, "structure_after_r2scan": {"lattice_angstrom": [[11.0, 0.0, 0.0], [-5.5, 9.526, 0.0], [0.0, 0.0, 24.564]], "sites_fractional": [["Mo", 0.1824, 0.7417, 0.0705], ["S", 0.848, 0.4085, 0.0091], ["S", 0.8494, 0.4073, 0.1355], ["Mo", 0.349, 0.0742, 0.0715], ["S", 0.0142, 0.7403, 0.0076], ["S", 0.0169, 0.7422, 0.1349], ["Mo", 0.1823, 0.2404, 0.0713], ["S", 0.8484, 0.9062, 0.0072], ["S", 0.8484, 0.9075, 0.1347], ["Mo", 0.349, 0.5745, 0.0708], ["S", 0.0161, 0.2405, 0.0076], ["S", 0.0133, 0.2376, 0.1334], ["Mo", 0.5158, 0.9075, 0.0705], ["S", 0.1822, 0.5743, 0.0072], ["S", 0.1835, 0.5771, 0.1335], ["Mo", 0.5154, 0.4075, 0.0719], ["S", 0.1825, 0.074, 0.0077], ["S", 0.1819, 0.0738, 0.1349], ["Mo", 0.682, 0.7407, 0.0713], ["S", 0.3494, 0.4071, 0.0078], ["S", 0.3479, 0.4081, 0.1352], ["Mo", 0.8479, 0.0728, 0.0703], ["S", 0.516, 0.7405, 0.0072], ["S", 0.5152, 0.7411, 0.1346], ["Mo", 0.6816, 0.2403, 0.0716], ["S", 0.3492, 0.9086, 0.0071], ["S", 0.35, 0.907, 0.1344], ["Mo", 0.8489, 0.5751, 0.0722], ["S", 0.5155, 0.2413, 0.0082], ["S", 0.5153, 0.2405, 0.1354], ["Mo", 0.0153, 0.9074, 0.0712], ["S", 0.6821, 0.5735, 0.0083], ["S", 0.6818, 0.5749, 0.1356], ["Mo", 0.0162, 0.4077, 0.0711], ["S", 0.6819, 0.0749, 0.007], ["S", 0.6819, 0.0728, 0.1346], ["O", 0.7454, 0.2427, 0.5475], ["Be", 0.3628, 0.2569, 0.5437], ["O", 0.261, 0.1268, 0.7047], ["O", 0.192, 0.8959, 0.622], ["O", 0.7123, 0.8754, 0.7845], ["O", 0.4198, 0.4767, 0.6446], ["O", 0.3085, 0.5855, 0.482], ["O", 0.1441, 0.2978, 0.4532], ["O", 0.9583, 0.7055, 0.2695], ["Be", 0.2633, 0.458, 0.6528], ["O", 0.2825, 0.189, 0.6002], ["O", 0.4376, 0.6178, 0.3828], ["O", 0.5687, 0.725, 0.5151], ["Be", 0.5624, 0.8557, 0.7878], ["O", 0.8717, 0.1862, 0.4804], ["Be", 0.7898, 0.6627, 0.565], ["Be", 0.2711, 0.0789, 0.3895], ["Ti", 0.8113, 0.1542, 0.3413], ["Be", 0.8577, 0.9192, 0.6236], ["Be", 0.5439, 0.3255, 0.2999], ["Be", 0.0461, 0.9383, 0.7595], ["Ti", 0.0344, 0.7845, 0.4005], ["Be", 0.9558, 0.7268, 0.5078], ["Be", 0.7135, 0.772, 0.4839], ["Ti", 0.4763, 0.5787, 0.3152], ["Be", 0.5224, 0.0281, 0.4191], ["Be", 0.975, 0.1883, 0.44], ["Be", 0.3315, 0.7391, 0.2765], ["Be", 0.7596, 0.1229, 0.6797], ["O", 0.5183, 0.2849, 0.5317], ["O", 0.4397, 0.8639, 0.4447], ["Ti", 0.2256, 0.2682, 0.3154], ["O", 0.3528, 0.2508, 0.4044], ["O", 0.3769, 0.1641, 0.8011], ["Be", 0.7636, 0.2451, 0.4779], ["Be", 0.0459, 0.895, 0.5977], ["O", 0.8803, 0.3419, 0.3542], ["O", 0.3939, 0.0373, 0.3808], ["O", 0.5996, 0.1426, 0.4635], ["O", 0.1352, 0.2761, 0.6666], ["Be", 0.9685, 0.0958, 0.2582], ["O", 0.8096, 0.4024, 0.4546], ["Be", 0.118, 0.7568, 0.2814], ["O", 0.16, 0.4008, 0.3302], ["Be", 0.988, 0.2763, 0.6771], ["O", 0.4135, 0.0234, 0.7117], ["Be", 0.2529, 0.2412, 0.4473], ["O", 0.8488, 0.3444, 0.7992], ["O", 0.16, 0.7993, 0.3501], ["O", 0.0133, 0.6773, 0.4584], ["O", 0.6298, 0.0802, 0.3622], ["Be", 0.0459, 0.4233, 0.3632], ["Be", 0.1456, 0.1655, 0.7077], ["O", 0.8542, 0.5769, 0.3684], ["O", 0.8765, 0.764, 0.6151], ["O", 0.8709, 0.1983, 0.6313], ["O", 0.219, 0.921, 0.2519], ["Ti", 0.8518, 0.6886, 0.6863], ["Be", 0.5334, 0.1495, 0.3449], ["Be", 0.9678, 0.5362, 0.6719], ["O", 0.0818, 0.4906, 0.4179], ["O", 0.7777, 0.9578, 0.5723], ["Ti", 0.6758, 0.4438, 0.506], ["O", 0.1749, 0.6537, 0.7647], ["O", 0.6928, 0.827, 0.4291], ["Ti", 0.8669, 0.1527, 0.5591], ["O", 0.2335, 0.1603, 0.5009], ["Be", 0.8446, 0.2997, 0.7381], ["O", 0.9166, 0.8501, 0.3683], ["O", 0.0837, 0.8655, 0.5358], ["O", 0.0523, 0.0829, 0.7562], ["O", 0.3402, 0.9906, 0.5196], ["O", 0.0229, 0.0134, 0.6236], ["Be", 0.1136, 0.4981, 0.7461], ["Be", 0.3042, 0.6829, 0.7258], ["O", 0.8784, 0.17, 0.7274], ["O", 0.2866, 0.7586, 0.5528], ["O", 0.6077, 0.3186, 0.3649], ["O", 0.6677, 0.6317, 0.7181], ["O", 0.1679, 0.9096, 0.7707], ["Be", 0.3503, 0.717, 0.6107], ["Be", 0.5158, 0.3424, 0.4076], ["Be", 0.9818, 0.5424, 0.5648], ["O", 0.371, 0.6197, 0.2691], ["O", 0.546, 0.9537, 0.5418], ["O", 0.4236, 0.3854, 0.3045], ["O", 0.1651, 0.0881, 0.3414], ["O", 0.3796, 0.398, 0.7678], ["O", 0.4519, 0.7988, 0.7463], ["O", 0.307, 0.7641, 0.6665], ["O", 0.1709, 0.6491, 0.2747], ["Be", 0.9904, 0.5158, 0.463], ["O", 0.4001, 0.8892, 0.2977], ["Be", 0.7561, 0.8154, 0.7353], ["O", 0.5034, 0.1289, 0.6189], ["O", 0.6848, 0.452, 0.2714], ["O", 0.6269, 0.5478, 0.5657], ["Be", 0.7841, 0.4119, 0.387], ["O", 0.5937, 0.9491, 0.8417], ["Be", 0.5576, 0.1081, 0.6776], ["Be", 0.0133, 0.9649, 0.3233], ["O", 0.9041, 0.0854, 0.3889], ["Be", 0.153, 0.7431, 0.6498], ["O", 0.7045, 0.2356, 0.6996], ["Be", 0.3228, 0.8933, 0.3504], ["Ti", 0.9646, 0.3158, 0.8368], ["O", 0.9018, 0.8155, 0.7436], ["O", 0.0963, 0.4104, 0.229], ["Be", 0.3969, 0.8785, 0.5105], ["Be", 0.2162, 0.5899, 0.5381], ["O", 0.8916, 0.1183, 0.8316], ["Be", 0.6079, 0.8581, 0.5589], ["O", 0.8628, 0.5717, 0.5452], ["Be", 0.3067, 0.0462, 0.7495], ["O", 0.265, 0.5229, 0.7134], ["Ti", 0.3274, 0.0853, 0.6436], ["O", 0.9916, 0.3893, 0.9042], ["O", 0.2745, 0.5494, 0.5961], ["O", 0.9867, 0.4185, 0.7038], ["Be", 0.1211, 0.1727, 0.6113], ["O", 0.8076, 0.5035, 0.6733], ["O", 0.8233, 0.7461, 0.5062], ["Be", 0.2643, 0.433, 0.7641], ["Ti", 0.4615, 0.5556, 0.5724], ["O", 0.0606, 0.2208, 0.5603], ["O", 0.4811, 0.1636, 0.2851], ["Ti", 0.5533, 0.1254, 0.5403], ["O", 0.7587, 0.8754, 0.6752], ["O", 0.8633, 0.1469, 0.2737], ["Ti", 0.4754, 0.7187, 0.4454], ["Be", 0.1932, 0.5202, 0.2761], ["Be", 0.4388, 0.8942, 0.701], ["Be", 0.224, 0.8647, 0.5584], ["O", 0.6031, 0.9882, 0.6726], ["Be", 0.6217, 0.8628, 0.6551], ["O", 0.1582, 0.9599, 0.4321], ["O", 0.137, 0.2162, 0.2528], ["Be", 0.9325, 0.1066, 0.7698], ["Be", 0.1259, 0.7579, 0.7536], ["Ti", 0.5, 0.4664, 0.7094], ["Be", 0.8264, 0.9116, 0.3952], ["O", 0.5961, 0.4662, 0.4486], ["Be", 0.1824, 0.4647, 0.4512], ["O", 0.0344, 0.7058, 0.6998], ["Be", 0.2009, 0.9979, 0.4948], ["Be", 0.6841, 0.3597, 0.6853], ["O", 0.5383, 0.3346, 0.6949], ["Ti", 0.8079, 0.6361, 0.3077], ["Be", 0.3785, 0.009, 0.2693], ["O", 0.3452, 0.395, 0.5353], ["O", 0.124, 0.3929, 0.7933], ["O", 0.9491, 0.9572, 0.2704], ["O", 0.6572, 0.6773, 0.3057], ["O", 0.5194, 0.7595, 0.6109], ["Be", 0.1807, 0.276, 0.5192], ["O", 0.0554, 0.5037, 0.5208], ["Be", 0.7481, 0.9875, 0.8289], ["O", 0.0532, 0.6002, 0.6186], ["H", 0.161, 0.9608, 0.242], ["H", 0.9973, 0.374, 0.2361], ["H", 0.1112, 0.3265, 0.233], ["H", 0.7318, 0.4237, 0.2457], ["H", 0.3819, 0.2548, 0.7905], ["H", 0.5547, 0.005, 0.8538], ["H", 0.3166, 0.1305, 0.8325], ["H", 0.9439, 0.4325, 0.9214]]}, "definitions": "The barrier for holes is the channel's valence edge less the insulator's, and that for electrons is the insulator's conduction edge less the channel's. By our own rule, the glass's valence edge passes over one filled level for every 20 anions, which in oxides usually puts it 0.2 to 0.7 eV under the highest, and with nitrogen can put it further. Its conduction edge passes over up to as many empty levels that are spread over fewer than ten atoms.", "run_times": ["r²SCAN and HSE06 on the channel in our DFT code, 2 runs (3 to 12 atoms): 8 to 30 s each on 16 vCPUs (AMD EPYC, Intel Xeon).", "melt, quench and vibrations of the glass with PET-MAD, 6 runs (132 atoms): 2,782 to 10,249 s each on 4 vCPUs (AMD EPYC).", "r²SCAN relaxation of the glass in our DFT code, 6 runs (132 atoms): 163 to 365 s each on 16 vCPUs (AMD EPYC, Intel Xeon).", "levels of the glass in our DFT code, once with HSE06 and twice with dielectric-dependent PBE0, 6 runs (132 atoms): 193 to 381 s each on 16 vCPUs (AMD EPYC).", "melt and quench of the film with PET-MAD, 16 runs (166 atoms): 1,348 to 3,224 s each on 4 vCPUs (AMD EPYC, Intel Xeon).", "relaxation of the sheet on the film with PET-MAD and D3, 16 runs (202 atoms): 436 to 1,002 s each on 4 vCPUs (AMD EPYC, Intel Xeon).", "r²SCAN+rVV10 relaxation of the stack in our DFT code, 16 runs (202 atoms): 57 to 118 s each on 16 vCPUs (AMD EPYC, Intel Xeon)."]}